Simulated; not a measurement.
{"material": "amorphous Si₅₀La₃₃Ti₁₇ oxide", "nominal_atomic_percent": {"La": 11.64, "O": 64.73, "Si": 17.64, "Ti": 6.0}, "how_its_cells_were_made": "The learned potential PET-MAD-S 1.6 cooled 6 melts of about 102 atoms (starting temperature 3600 to 4100 K) at 80 to 91 K/ps, with its pressure corrected to DFT's, to 45% of their starting temperature, and then to 300 K in a few ps. VASP, in r²SCAN+rVV10 without spin, then relaxed each glass's atoms and volume at 0 K. Springs kept the hot anions from pairing. So fast a quench leaves more disorder than a real glass has, and the composition may really crystallise or unmix.", "cell": "Number 5 of 6. One cell's values scatter about the glass's.", "atoms_in_the_cell": {"La": 12, "O": 66, "Si": 18, "Ti": 6}, "structure": {"method": "A learned potential's quench, last relaxed in r²SCAN+rVV10 by our DFT code.", "cubic_cell_side_angstrom": 11.233, "positions_angstrom": {"La": [[3.05, 8.38, 3.92], [8.63, 1.33, 4.94], [5.27, 3.31, 4.09], [10.37, 4.4, 3.65], [5.33, 8.46, 0.19], [0.59, 7.05, 0.78], [8.22, 3.57, 8.14], [1.69, 1.53, 9.33], [4.82, 6.41, 7.14], [10.36, 11.0, 1.95], [1.81, 2.51, 2.45], [8.51, 7.4, 8.39]], "O": [[10.36, 6.68, 2.82], [0.89, 6.63, 7.78], [0.95, 8.38, 5.68], [7.66, 5.51, 9.76], [3.96, 4.24, 9.56], [5.22, 7.84, 4.99], [2.89, 8.28, 7.59], [9.51, 10.44, 8.39], [7.29, 3.38, 5.71], [8.04, 1.11, 7.14], [7.55, 8.78, 10.73], [3.54, 9.15, 1.56], [0.54, 5.25, 10.02], [7.57, 6.65, 0.94], [9.04, 5.35, 5.12], [6.27, 2.27, 1.87], [4.62, 6.76, 9.68], [9.68, 8.16, 6.57], [0.82, 9.42, 1.55], [8.38, 3.0, 3.17], [5.06, 10.43, 6.88], [4.55, 9.53, 9.31], [2.79, 6.58, 5.75], [0.04, 4.57, 1.29], [2.67, 0.56, 1.32], [5.62, 10.97, 1.26], [4.71, 6.73, 2.49], [10.2, 3.17, 10.36], [3.18, 5.77, 0.47], [11.12, 1.28, 7.8], [10.22, 9.05, 4.04], [10.86, 0.64, 10.93], [1.48, 2.96, 11.15], [3.59, 10.45, 4.66], [6.88, 10.63, 8.79], [11.07, 1.55, 3.06], [4.08, 2.0, 8.37], [5.62, 5.09, 0.24], [1.18, 3.59, 4.72], [2.09, 6.59, 2.61], [6.27, 8.81, 2.53], [0.85, 3.97, 7.76], [2.25, 1.9, 6.73], [7.14, 5.64, 6.96], [8.01, 7.59, 3.96], [3.55, 4.32, 2.72], [10.71, 10.57, 6.06], [6.41, 5.44, 4.38], [10.14, 2.82, 5.77], [7.96, 4.07, 0.79], [9.1, 8.65, 1.74], [4.38, 2.08, 10.93], [8.8, 1.66, 0.91], [0.97, 10.17, 8.29], [4.22, 3.91, 6.38], [4.62, 1.5, 5.77], [8.23, 11.09, 2.95], [6.16, 11.2, 4.53], [6.36, 3.04, 9.29], [2.09, 8.45, 10.55], [9.8, 7.41, 10.74], [4.04, 1.74, 2.97], [6.31, 8.25, 7.79], [9.85, 5.36, 8.16], [8.57, 1.33, 9.6], [2.63, 10.9, 10.19]], "Si": [[1.82, 7.42, 6.71], [0.25, 3.98, 11.05], [3.41, 5.79, 2.12], [10.92, 10.93, 7.66], [8.54, 7.89, 0.38], [8.21, 0.21, 8.45], [7.8, 2.73, 1.69], [9.65, 1.66, 10.75], [5.7, 9.69, 8.16], [0.19, 5.3, 8.39], [7.55, 5.0, 5.51], [4.32, 5.47, 10.55], [9.38, 7.88, 3.2], [4.83, 2.83, 9.58], [4.79, 11.12, 5.45], [7.23, 5.29, 0.03], [10.64, 8.97, 5.63], [3.77, 2.44, 6.81]], "Ti": [[6.2, 7.24, 3.68], [2.55, 9.37, 9.12], [0.64, 2.86, 6.25], [6.55, 10.55, 2.82], [4.6, 1.24, 1.33], [2.3, 10.08, 0.71]]}}, "density": {"method": "The volume that VASP's r²SCAN+rVV10 gave after the learned potential's quench.", "known_error": "It was 4% from the measured density (root mean square) in 45 oxide glasses and dense films.", "g_per_cm3": 4.12}, "thermal_conductivity": {"method": "Calculated by the harmonic theory of Allen and Feldman, in r²SCAN+rVV10 without spin, by our plane-wave PAW DFT code. That relaxed the cell's atoms again at its volume, to 0.003 eV/Å, and found its force constants by perturbation theory, at 500 eV and Γ. They were interpolated to 4×4×4 wavevectors, with the long-ranged forces of the Born charges. A mode's diffusivity sums its couplings to the others by the heat flux, and we gave that sum's delta function a Gaussian's standard deviation of 1.2 meV, which is four spacings of the lower half of the modes. The modes have Bose–Einstein statistics, and the structure is frozen at every temperature. Anharmonicity, the long free paths of sound waves, any electrons' heat and a film's interfaces are left out.", "known_error": "It usually reads low, and it failed its check on films. For about 55 bulk oxide glasses at room temperature, it gave a median 0.8 of the measured value, and 0.65 to 1.1 for eight in ten. About a quarter of those were measured as diffusivities, which we multiplied by our own heat capacities. For 19 oxide and nitride films the median was 0.8 too, but that range was 0.5 to 1.6, and it predicted the changes between one laboratory's films no better than assuming none. In–Zn and In–Ga–Zn oxides read 0.45 to 0.75, and no oxide of Hf or Zr could be checked. Other temperatures are nearly unchecked, and the cold values can be much lower still, as Si₃N₄'s was at 100 K.", "at_300_k_w_per_m_k": 0.683, "along_x_y_and_z_at_300_k_w_per_m_k": [0.698, 0.655, 0.696], "by_temperature_w_per_m_k": {"100 K": 0.367, "150 K": 0.491, "200 K": 0.576, "250 K": 0.638, "300 K": 0.683, "400 K": 0.745, "500 K": 0.782, "600 K": 0.807}}, "dielectric_response": {"method": "Perturbation theory in r²SCAN+rVV10 by our DFT code, on a shifted 2×2×2 mesh, with the ions' part from the harmonic modes at Γ. One soft mode can dominate that part in a cell.", "known_error": "These weren't themselves checked against measurements. In 356 oxide cells both constants were a median 2% above those of a method in VASP, whose static constant erred by about 25% against measured oxides. That one was 1.6 to 1.8 times too high for five of nine films with much La or Zr, and only 0.4 to 0.6 of the four highest measured constants, those of Nb₂O₅, SrTa₂O₆, LaLuO₃ and a bismuth borate.", "electronic_dielectric_constant": 3.29, "static_dielectric_constant": 12.3, "mean_born_charges_e": {"La": 4.12, "O": -2.05, "Si": 3.37, "Ti": 4.18}}, "run_times": ["r²SCAN+rVV10 relaxation, perturbation theory with a field and Allen–Feldman sums in our DFT code (102 atoms): 544 s on 16 vCPUs (AMD EPYC)."]}